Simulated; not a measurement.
{"formula": "CaCuScSe3", "space_group": "P2_1/m", "property": "effective masses", "method": {"name": "r²SCAN without spin–orbit coupling or phonons, as the bare bands' conductivity masses, averaged over each edge's carriers at 300 K", "program": "The DFT code and BoltzTraP2 26.3.1"}, "notes": ["A carrier's mass is the harmonic mean over directions.", "The distance to the next band is the least at one k-point, among the states within 0.1 eV of the edge.", "Coordinates of k are in the reciprocal axes of the conventional cell.", "The remaining notes are on the crystal's structure and ground state.", "r²SCAN puts Cu's and Ag's filled d levels too high, so such a compound's gap is typically 0.6 to 1.1 eV too narrow, and can close."], "caution": "Some of these results are doubtful; see the notes after them.", "values": {"electron_mass_mₑ": 0.58, "electron_masses_by_direction_mₑ": {"along b": 0.35, "at 2° from a": 0.46, "at 2° from the normal to the ab plane": 11}, "electron_density_of_states_mass_mₑ": 0.98, "effective_density_of_conduction_states_at_300_K_per_cm3": 2.4e+19, "conduction_bottom_at": "zone-boundary point k = (0, 0, 0.5)", "distance_to_the_next_conduction_band_eV": 0.35, "hole_mass_mₑ": 0.91, "hole_masses_by_direction_mₑ": {"along b": 0.34, "at 19° from [101]": 3.2, "at 13° from [10−1]": 14}, "hole_density_of_states_mass_mₑ": 2.0, "effective_density_of_valence_states_at_300_K_per_cm3": 7e+19, "valence_top_at": "Γ", "distance_to_the_next_valence_band_eV": 0.27}, "structure": {"cell": {"a": 7.959, "b": 3.889, "c": 8.827, "beta": 103.99}, "sites": [["Ca", "2e", 0.1953, 0.25, 0.2491], ["Cu", "2e", 0.0807, 0.25, 0.5837], ["Sc", "2e", 0.6757, 0.25, 0.1671], ["Se", "2e", 0.0969, 0.25, 0.8627], ["Se", "2e", 0.5664, 0.25, 0.8448], ["Se", "2e", 0.7554, 0.25, 0.4798]], "relaxed_in": "r²SCAN", "starting_structure": "a calculated one from the Alexandria database"}, "ground_state": {"method": "r²SCAN", "program": "dft", "energy_above_hull_meV_per_atom": 0, "magnetic_order": "none"}, "notes_on_the_results": {"notes": ["The gap of these bands, 0.58 eV, is well under HSE06's with spin–orbit coupling, 1.22, so their edges may be other states than the real ones, or have other shapes."], "on_the_method": {"known_error": "These bands' gap is far from HSE06's, which our tests don't cover, and a light band's mass can then be off by a factor of two or more."}}, "run_times": {"this_property": ["r²SCAN single point with band energies, 6 runs (12 atoms, 80 k-points): from 10 s (bands at 64 k-points) to 20 s (bands at 223 k-points) on 16 vCPUs (AMD EPYC), summing to 95 s.", "BoltzTraP2, band interpolation and Boltzmann transport (12 atoms, 4 bands, 679 irreducible k-points): 28 s on 4 vCPUs (AMD EPYC).", "Together these used 27 vCPU-minutes."]}}